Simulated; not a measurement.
{"formula": "AgZn6In", "space_group": "Pmm2", "property": "plasma frequency and Fermi velocity", "method": {"name": "r²SCAN", "program": "The DFT code and BoltzTraP2 26.3.1", "known_error": "In our tests on 28 metals, its plasma frequencies missed the measured ones by 13% in the median and were mostly too high, most of all in the magnets Fe and FeSn, at 1.7 and 2.6 times the measured."}, "notes": ["BoltzTraP2 interpolated the bands from 1800 irreducible k-points. The sums over the Fermi surface are at 300 K, without spin–orbit coupling. The plasma frequency is Drude's, unscreened. All electrons are taken to have one mean free path λ, which isn't calculated. Correlations that make electrons heavier are left out."], "structure": {"cell": {"a": 4.82, "b": 5.548, "c": 4.762}, "sites": [["Ag", "1a", 0, 0, 0], ["Zn", "1b", 0, 0.5, 0.0308], ["Zn", "1c", 0.5, 0, 0.6751], ["Zn", "2g", 0, 0.2435, 0.502], ["Zn", "2h", 0.5, 0.2337, 0.1785], ["In", "1d", 0.5, 0.5, 0.679]], "relaxed_in": "r²SCAN", "starting_structure": "a calculated one from the Alexandria database"}, "values": {"plasma_frequency_eV": 7.6, "rms_fermi_velocity_1e5_m_per_s": 12.1, "resistivity_times_mean_free_path_1e-16_ohm_m2": 11.0, "lowest_plasma_frequency_eV": 6.7, "highest_plasma_frequency_eV": 8.91, "resistivity_times_mean_free_path_along_best_axis_1e-16_ohm_m2": 8.41, "resistivity_times_mean_free_path_along_worst_axis_1e-16_ohm_m2": 13.5}, "ground_state": {"method": "r²SCAN", "program": "dft", "energy_above_hull_meV_per_atom": 83, "magnetic_order": "none"}, "notes_on_the_results": {"notes": ["The plasma frequency is 8.91 eV along a, 7.02 along c and 6.70 along b, with a root mean square of 7.60. On their own k-mesh, these sums have 0.24 states per eV and atom at the Fermi level.", "The resistivity times λ is 8.41 × 10⁻¹⁶ Ω m² along a, 12.5 along c and 13.5 along b, with a harmonic mean of 11.0."]}, "run_times": {"this_property": ["r²SCAN single point with band energies (8 atoms, 336 k-points, bands at 108 k-points): 20 s on 4 vCPUs (AMD EPYC).", "r²SCAN single point with band energies, 7 runs (8 atoms, 336 k-points): from 19 s to 30 s (both of those: bands at 320 k-points) on 16 vCPUs (Intel Xeon), summing to 3.0 min.", "BoltzTraP2, band interpolation and Boltzmann transport, 4 runs (8 atoms, 6 bands): from 9 s (275 irreducible k-points) to 25 s (1,800 irreducible k-points) on 4 vCPUs (AMD EPYC), summing to 59 s.", "Together these used 52 vCPU-minutes."]}}